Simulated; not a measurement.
{"formula": "AlOF", "space_group": "P4_12_12", "property": "refractive index and optical absorption", "method": {"name": "r²SCAN by independent particles, moved to HSE06's gap, without excitons, local fields, phonons or spin–orbit coupling", "program": "dft", "known_error": "In our tests on 54 crystals with direct gaps over 1.2 eV, it missed the refractive index measured below the gap by 3% on average, while Abbe numbers were about a quarter too high, and absorption near the edge was often only half the measured."}, "notes": ["The onsets share the error of HSE06's gap. In our tests on 19 crystals other than halides to which it gave over 6 eV, HSE06 missed the measured gap, mostly an edge of absorption, by 0.65 eV on average, and was usually too narrow.", "The remaining notes are on the crystal's structure and ground state.", "The gap in r²SCAN is typically 20 to 30% too narrow, by our tests."], "caution": "The crystal's structure or ground state is in some doubt; see the notes after the results.", "structure": {"cell": {"a": 4.78, "c": 5.314}, "sites": [["Al", "4a", 0.0677, 0.0677, 0], ["O", "4a", 0.3295, 0.3295, 0], ["F", "4a", 0.6787, 0.6787, 0]], "relaxed_in": "r²SCAN", "starting_structure": "a calculated one from the Open Quantum Materials Database"}, "values": {"refractive_index_at_long_wavelengths": 1.53, "electronic_permittivity": 2.34, "refractive_index_at_589_nm": 1.54, "refractive_index_at_589_nm_by_polarisation": {"across c": 1.53, "along c": 1.55}, "birefringence_at_long_wavelengths": 0.018, "birefringence_at_589_nm": 0.018, "abbe_number": 98, "onset_of_direct_absorption_at_1_per_μm_eV": 7.9, "onset_above_band_gap_eV": 0.78, "onset_of_direct_absorption_at_10_per_μm_eV": 8.98, "direct_absorption_at_589_nm_per_μm": 0, "efficiency_of_an_ideal_solar_cell_0.5_μm_thick_by_direct_absorption_percent": 0.0}, "ground_state": {"method": "r²SCAN", "program": "dft", "energy_above_hull_meV_per_atom": 61, "magnetic_order": "none"}, "notes_on_the_results": {"notes": ["Every transition is moved up by 1.13 eV, which makes the least direct gap 7.12 eV, as in HSE06. That is also its band gap.", "The transition across r²SCAN's least direct gap, at Γ, is forbidden or nearly so: its Kane energy 2|p|²/m is under 0.01 eV. The first transition at that point whose mean Kane energy is 1 eV or more lies 0.81 eV higher.", "Direct absorption that is under 1 per μm, but can still matter in a thick piece, begins at the least direct gap of 7.12 eV.", "Some polarisation reaches 1 per μm at 7.89 eV, and at 8.65 eV all of them do, a spread of 0.77 eV. By axis, it is first reached at 7.89 eV across c and 8.65 eV along c.", "Up to 14 eV, the mean ε₂, smoothed by 0.1 eV, has a peak of 2.6 at 13.3 eV.", "The remaining notes are on the crystal's structure and ground state.", "Another structure of this formula, one from the Materials Project in space group Pnma, lies 27 meV per atom below the crystal."]}, "run_times": {"this_property": ["HSE06 single point with band energies (12 atoms, 54 k-points, bands at 1 k-point): 7 s on 16 vCPUs (AMD EPYC).", "r²SCAN single point with independent-particle optics (12 atoms, 128 k-points, 64 bands, k·p interpolation between the k-points): 62 s on 4 vCPUs (Intel Xeon).", "r²SCAN single point with independent-particle optics (12 atoms, 128 k-points, 1 k-point for the optics, 22 empty bands): 19 s on 4 vCPUs (Intel Xeon).", "Together these used 7.3 vCPU-minutes."]}}